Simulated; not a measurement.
{"formula": "VB2", "space_group": "P6/mmm", "property": "the elastic constants, and the bulk, shear and Young's moduli, in a hybrid", "method": {"name": "small strains in a hybrid, starting from the crystal as relaxed in PBE0", "program": "dft", "run_in": "PBE0", "as_run": ["The DFT code strained the relaxed crystal in PBE0. Its stresses are corrected for a coarse k-mesh by runs of r²SCAN. r²SCAN has next to no gap there, so that correction is rough. With unscreened exchange a metal's shear constants may be further off."], "in_general": "The crystal is strained slightly along each independent direction, in the hybrid that relaxed it and its own magnetic order. Each cell's atoms are relaxed on a coarse k-mesh, and r²SCAN's change of stress on a fine one corrects for that, except in a magnetic or correlated insulator, or where a strain nearly closes r²SCAN's gap. The moduli are Hill's means at 0 K. The DFT code relaxes the crystal and each strained cell's atoms, and gives the stresses. Our own scripts combine them and fit the constants."}, "caution": "Some of these results are doubtful; see the notes after them.", "structure": {"cell": {"a": 2.975, "c": 2.976}, "sites": [["V", "1a", 0, 0, 0], ["B", "2d", "1/3", "2/3", 0.5]], "relaxed_in": "PBE0", "starting_structure": "a measured one from the Crystallography Open Database"}, "values": {"bulk_modulus_in_GPa": 317, "shear_modulus_in_GPa": 277, "Young's_modulus_in_GPa": 644}, "notes_on_the_results": {"notes": ["The DFT code strained the relaxed crystal in PBE0. Its stresses are corrected for a coarse k-mesh by runs of r²SCAN. r²SCAN has next to no gap there, so that correction is rough. With unscreened exchange a metal's shear constants may be further off.", "Elastic constants in GPa (atoms relaxed under strains of about 2%, x along a and y in the plane of a and b): C₁₁ = 766, C₁₂ = 138, C₁₃ = 122, C₃₃ = 585, C₄₄ = 252.", "A polycrystal, by Hill's mean: bulk modulus 317 GPa, shear modulus 277 GPa, Young's modulus 644 GPa, Poisson's ratio 0.16.", "With 1,911 k-points on the coarse mesh in place of 1,331, the bulk and shear moduli are 317 and 277 GPa, and single strains' stiffnesses move by up to 2%.", "Held at the hybrid's lattice and not its own, and with its atoms relaxed, r²SCAN gives a bulk modulus of 320 GPa and a shear modulus of 271 GPa."], "on_the_method": {"caveats": ["With 1,911 k-points on the coarse mesh in place of 1,331, the bulk and shear moduli are 317 and 277 GPa, and single strains' stiffnesses move by up to 2%."]}}, "run_times": {"this_calculation": ["r²SCAN relaxation in a fixed cell for the elastic constants, 5 runs (3 atoms, 25×25×25 k-mesh): from 3 s (1 step) to 29 s (3 steps) on 16 vCPUs, summing to 68 s.", "PBE0 relaxation in a fixed cell for the elastic constants, 4 runs (3 atoms, 11×11×11 k-mesh): from 16 s (1 step) to 3.5 min (3 steps) on 16 vCPUs, summing to 7.0 min.", "r²SCAN single point for the elastic constants, 10 runs (3 atoms): from 2 s (11×11×11 k-mesh) to 8 s (25×25×25 k-mesh) on 4 vCPUs (Intel Xeon), summing to 37 s.", "r²SCAN single point for the elastic constants, 2 runs (3 atoms, 25×25×25 k-mesh): 9 s each on 16 vCPUs (Intel Xeon).", "PBE0 single point for the elastic constants, 4 runs (3 atoms, 1,911 k-points): 45 s to 2.7 min each on 16 vCPUs, summing to 6.3 min.", "Together these used 4.0 vCPU-hours."]}}